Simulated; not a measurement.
{"formula": "Sr2Sc2Sb2S", "space_group": "I4/mmm", "property": "magnetic moments under pressure", "method": {"name": "r²SCAN+rVV10, from cells of slightly less and more volume with the shape and atoms relaxed, at 0 K", "program": "dft", "known_error": "In our tests of r²SCAN on three strongly magnetic metals, the net moment's fall with pressure was within 12% of the measured one in two of them, but three times too small in YFe₂, and in 29 crystals whose d ln m/d ln V was 1 or more, another meta-GGA found no magnetic order in half, and typically differed by a factor of two in the rest."}, "notes": ["The values leave out spin–orbit coupling."], "caution": "Some of these results are doubtful; see the notes after them.", "structure": {"cell": {"a": 4.851, "c": 16.807}, "sites": [["Sr", "4e", 0, 0, 0.1736], ["Sc", "4c", 0, 0.5, 0], ["Sb", "4e", 0, 0, 0.376], ["S", "2a", 0, 0, 0]], "relaxed_in": "r²SCAN+rVV10", "starting_structure": "a calculated one from the Alexandria database"}, "values": {"log_moment_slope_with_log_volume": null, "hydrostatic_bulk_modulus_GPa": 53.9}, "ground_state": {"method": "r²SCAN+rVV10", "program": "dft", "energy_above_hull_meV_per_atom": 96, "magnetic_order": "ferromagnetic"}, "notes_on_the_results": {"notes": ["With 2% less and more volume (steps of 0.02 in ln V), and the shape and atoms relaxed, in the same magnetic order, the pressure changes by +1.13 and −1.03 GPa, which is a bulk modulus of 53.9 GPa. Each 1% of volume changes a by 0.30% and c by 0.40%.", "The integral of the spin density's size, which is 0.22 μB per atom, changes by −2.07% when squeezed and by +1.05% when stretched. Those make no single slope, as where the spin state changes. The squeezed side alone gives a d ln m/d ln V of 1.03 and the stretched side 0.52, and neither counts as a result.", "The remaining notes are on the crystal's structure and ground state.", "DFT often gives a metal weak moments that the real one lacks, so this one's may not be real."]}, "run_times": {"this_property": ["r²SCAN+rVV10 relaxation in a fixed cell, 5 runs (7 atoms, 400 k-points, spin-polarised): from 16 s (1 step) to 30 s (3 steps) on 16 vCPUs (Intel Xeon), summing to 1.9 min."]}}